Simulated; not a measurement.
{"formula": "La2O2Se", "space_group": "I4/mmm", "property": "band gap", "method": {"name": "HSE06, without phonons or spin–orbit coupling, but for the values that name the coupling", "program": "dft", "known_error": "In our tests on 150 semiconductors to which it gave 1 to 4 eV, HSE06 missed the measured gap by 0.3 eV on average, and was up to about 1 eV too narrow in ionic ones."}, "notes": ["The change that spin–orbit coupling makes to the gap is from HSE06 made self-consistent with it.", "In our tests on 16 gaps under 4 eV, HSE06 with the coupling was 0.2 eV narrower than measured on average, and it can be 1 eV narrower in an ionic crystal.", "Coordinates of k are in the reciprocal axes of the conventional cell."], "values": {"band_gap_eV": 3.45, "gap_type": "indirect", "valence_top_at": "Γ", "conduction_bottom_at": "zone-boundary point k = (0, 0, 1)", "least_direct_gap_eV": 3.57, "least_direct_gap_at": "Γ", "band_gap_with_spin_orbit_eV": 3.3, "least_direct_gap_with_spin_orbit_eV": 3.42}, "structure": {"cell": {"a": 4.024, "c": 12.777}, "sites": [["La", "4e", 0, 0, 0.3473], ["O", "4d", 0, 0.5, 0.25], ["Se", "2a", 0, 0, 0]], "relaxed_in": "r²SCAN", "starting_structure": "a calculated one from the Alexandria database"}, "ground_state": {"method": "r²SCAN", "program": "dft", "energy_above_hull_meV_per_atom": 0, "band_gap_eV": 2.95, "magnetic_order": "none"}, "run_times": {"this_property": ["HSE06 single point with band energies (5 atoms, 147 k-points, bands at 3 k-points): 13 s on 16 vCPUs (AMD EPYC).", "r²SCAN+SOC single point with band energies (5 atoms, 75 k-points, with a search for the band edges over many further k-points): 9 s on 16 vCPUs (AMD EPYC).", "HSE06+SOC single point with band energies (5 atoms, 147 k-points, bands at 1 k-point): 68 s on 16 vCPUs (AMD EPYC).", "Together these used 24 vCPU-minutes."]}}